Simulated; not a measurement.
{"formula": "Ho3WB7", "space_group": "Cmcm", "property": "plasma frequency and Fermi velocity", "method": {"name": "r²SCAN", "program": "Our DFT code and BoltzTraP2 26.3.1", "known_error": "In our tests on 28 metals, its plasma frequencies missed the measured ones by 13% in the median and were mostly too high, most of all in the magnets Fe and FeSn, at 1.7 and 2.6 times the measured."}, "notes": ["BoltzTraP2 interpolated the bands from 6726 irreducible k-points. The sums over the Fermi surface are at 300 K, without spin–orbit coupling. The plasma frequency is Drude's, unscreened. All electrons are taken to have one mean free path λ, which isn't calculated. Correlations that make electrons heavier are left out.", "The remaining notes are on the crystal's structure and ground state.", "Ho is calculated as trivalent, with its 4f electrons held in the core, so their moment and levels are left out. Its PAW file is pslibrary's, regenerated with an added f projector that was set by agreement with VASP.", "The ground state's values with spin–orbit coupling are our DFT code's without it, plus the changes that VASP finds in r²SCAN, since our DFT code can't add it with our PAW files that hold 4f electrons in the core."], "structure": {"cell": {"a": 3.447, "b": 15.884, "c": 9.436}, "sites": [["Ho", "4c", 0, 0.244, 0.25], ["Ho", "8f", 0, 0.1068, 0.56], ["W", "4c", 0, 0.0534, 0.25], ["B", "4c", 0, 0.4549, 0.25], ["B", "8f", 0, 0.2723, 0.5337], ["B", "8f", 0, 0.3652, 0.6472], ["B", "8f", 0, 0.4806, 0.5919]], "relaxed_in": "r²SCAN", "starting_structure": "a calculated one from the Materials Project"}, "values": {"plasma_frequency_eV": 1.55, "rms_fermi_velocity_1e5_m_per_s": 3.15, "resistivity_times_mean_free_path_1e-16_ohm_m2": 71.1, "lowest_plasma_frequency_eV": 1.39, "highest_plasma_frequency_eV": 1.79, "resistivity_times_mean_free_path_along_best_axis_1e-16_ohm_m2": 55.2, "resistivity_times_mean_free_path_along_worst_axis_1e-16_ohm_m2": 87.1}, "ground_state": {"method": "r²SCAN", "program": "our DFT code", "energy_above_hull_meV_per_atom": 0, "magnetic_order_without_4f_moments": "none"}, "notes_on_the_results": {"notes": ["The plasma frequency is 1.79 eV along a, 1.42 along c and 1.39 along b, with a root mean square of 1.55. On their own k-mesh, these sums have 0.11 states per eV and atom at the Fermi level.", "The resistivity times λ is 55.2 × 10⁻¹⁶ Ω m² along a, 79.3 along c and 87.1 along b, with a harmonic mean of 71.1."]}, "run_times": {"this_property": ["Our DFT code, r²SCAN single point with band energies, 16 runs (22 atoms, 240 k-points): from 15 s (bands at 64 k-points) to 74 s (bands at 1,345 k-points) on 16 vCPUs (AMD EPYC), summing to 10 min.", "BoltzTraP2, band interpolation and Boltzmann transport, 5 runs (22 atoms): from 3 s (4 bands, 64 irreducible k-points) to 45 s (5 bands, 2,581 irreducible k-points) on 4 vCPUs (AMD EPYC), summing to 62 s.", "BoltzTraP2, band interpolation and Boltzmann transport (22 atoms, 5 bands, 6,726 irreducible k-points): 3.0 min on 32 vCPUs (AMD EPYC).", "Together these used 4.4 vCPU-hours."]}}